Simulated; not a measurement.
{"formula": "PaSc2Fe2", "space_group": "Immm", "property": "plasma frequency and Fermi velocity", "method": {"name": "r²SCAN", "program": "The DFT code and BoltzTraP2 26.3.1", "known_error": "In our tests on 28 metals, its plasma frequencies missed the measured ones by 13% in the median and were mostly too high, most of all in the magnets Fe and FeSn, at 1.7 and 2.6 times the measured."}, "notes": ["BoltzTraP2 interpolated the bands from 998 irreducible k-points. The sums over the Fermi surface are at 300 K, without spin–orbit coupling. The plasma frequency is Drude's, unscreened. All electrons are taken to have one mean free path λ, which isn't calculated. Correlations that make electrons heavier are left out.", "In reality an actinide's 5f bands are much changed by spin–orbit coupling and by correlation, which are left out, so these figures are only a rough guide wherever those bands reach the Fermi level.", "The remaining notes are on the crystal's structure and ground state.", "Few compounds of Pa have been made, so a missing competing phase is likelier than usual.", "r²SCAN puts the magnetic metals Cr, Fe and Co too low in energy beside many of their compounds, so one that has been made can seem unstable, most of all where that element is among its competing phases.", "DFT can miss strong correlation in the 5f bands of protactinium, so the real states at the Fermi level may be quite different."], "structure": {"cell": {"a": 3.551, "b": 5.614, "c": 9.003}, "sites": [["Pa", "2a", 0, 0, 0], ["Sc", "4j", 0.5, 0, 0.302], ["Fe", "4h", 0, 0.2024, 0.5]], "relaxed_in": "r²SCAN", "starting_structure": "a calculated one from the Alexandria database"}, "values": {"plasma_frequency_eV": 3.13, "rms_fermi_velocity_1e5_m_per_s": 3.6, "resistivity_times_mean_free_path_1e-16_ohm_m2": 19.2, "lowest_plasma_frequency_eV": 1.48, "highest_plasma_frequency_eV": 4.09, "resistivity_times_mean_free_path_along_best_axis_1e-16_ohm_m2": 11.4, "resistivity_times_mean_free_path_along_worst_axis_1e-16_ohm_m2": 65.6}, "ground_state": {"method": "r²SCAN", "program": "dft", "energy_above_hull_meV_per_atom": 61, "magnetic_order": "none"}, "notes_on_the_results": {"notes": ["The plasma frequency is 4.09 eV along a, 3.24 along b and 1.48 along c, with a root mean square of 3.13. On their own k-mesh, these sums have 0.52 states per eV and atom at the Fermi level.", "The resistivity times λ is 11.4 × 10⁻¹⁶ Ω m² along a, 18.7 along b and 65.6 along c, with a harmonic mean of 19.2."]}, "run_times": {"this_property": ["r²SCAN single point with band energies, 4 runs (5 atoms, 576 k-points): from 25 s (bands at 144 k-points) to 37 s (bands at 320 k-points) on 4 vCPUs (Intel Xeon), summing to 2.0 min.", "r²SCAN single point with band energies (5 atoms, 576 k-points, bands at 998 k-points): 19 s on 16 vCPUs (Intel Xeon).", "BoltzTraP2, band interpolation and Boltzmann transport, 3 runs (5 atoms, 5 bands): from 5 s (144 irreducible k-points) to 8 s (998 irreducible k-points) on 4 vCPUs (AMD EPYC), summing to 19 s.", "Together these used 14 vCPU-minutes."]}}